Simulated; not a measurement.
{"formula": "Pu2(CN2)3", "space_group": "C2/m", "property": "effective masses", "method": {"name": "r²SCAN without spin–orbit coupling or phonons, as the bare bands' conductivity masses, averaged over each edge's carriers at 300 K", "program": "The DFT code and BoltzTraP2 26.3.1", "known_error": "We have no test on magnets or on bands as narrow as its electrons', whose masses depend strongly on the functional, and whose real carriers often hop as small polarons."}, "notes": ["A carrier's mass is the harmonic mean over directions.", "The distance to the next band is the least at one k-point, among the states within 0.1 eV of the edge.", "The moments are held in their order, which a real crystal may have lost at 300 K. Another order, even of nearly the same energy, can halve or double a heavy mass.", "Values are capped at 50 mₑ. A heavier mass is only rough, and the interpolation's noise can make it far too light.", "In reality an actinide's 5f bands are much changed by spin–orbit coupling and by correlation, which are left out, so the figures for any edge that is made of them are only a rough guide.", "The remaining notes are on the crystal's structure and ground state.", "A partly filled 5f shell has several states in r²SCAN, and a calculation can end in one that is up to 0.1 eV per atom above the lowest, with another gap and another ranking of the magnetic orders.", "r²SCAN puts the filled 5f levels of plutonium too high and the empty ones too low, so the real gap may be much wider than r²SCAN's.", "The ground state's two gaps alone don't show whether spin–orbit coupling has inverted the bands.", "r²SCAN can choose the wrong magnetic order, or give one to a crystal that really has none."], "caution": "Some of these results are doubtful; see the notes after them.", "values": {"electron_mass_mₑ": 4.1, "electron_masses_by_direction_mₑ": {"along c": 1.5, "along b": 15, "normal to the bc plane": "over 50"}, "electron_density_of_states_mass_mₑ": 7.9, "effective_density_of_conduction_states_at_300_K_per_cm3": 5.6e+20, "distance_to_the_next_conduction_band_of_its_spin_eV": 0.04, "hole_mass_mₑ": 3.0, "hole_masses_by_direction_mₑ": {"along c": 1.1, "along b": 8.2, "normal to the bc plane": "over 50"}, "hole_density_of_states_mass_mₑ": 4.0, "effective_density_of_valence_states_at_300_K_per_cm3": 2e+20, "distance_to_the_next_valence_band_of_its_spin_eV": 0.3}, "structure": {"cell": {"a": 14.727, "b": 3.954, "c": 5.304, "beta": 96.78}, "sites": [["Pu", "4i", 0.1352, 0, 0.5759], ["C", "2a", 0, 0, 0], ["C", "4i", 0.3312, 0, 0.9059], ["N", "4i", 0.0112, 0, 0.2325], ["N", "4i", 0.3138, 0, 0.6714], ["N", "4i", 0.3449, 0, 0.1358]], "relaxed_in": "r²SCAN", "starting_structure": "a calculated one, made by putting other elements into a structure from the Materials Project or the Crystallography Open Database and relaxing it with the learned potential PET-OMat"}, "ground_state": {"method": "r²SCAN", "program": "dft", "energy_above_hull_meV_per_atom": 0, "magnetic_order": "antiferromagnetic", "kind_of_order_is_decided_in_this_method": false}, "notes_on_the_results": {"notes": ["Electrons: 1.51 mₑ along c, 15.2 along b and 3700 normal to the bc plane, with a harmonic mean of 4.13. Their density-of-states mass, with all bands and valleys, is 7.95 mₑ. At the edge's own wavevector, the next band of its spin lies 0.13 eV higher. Among the states within 0.1 eV of the edge, that vertical distance falls to about 0.04 eV.", "Holes: 1.14 mₑ along c, 8.20 along b and over 100000 normal to the bc plane, with a harmonic mean of 2.99. Their density-of-states mass, with all bands and valleys, is 4.01 mₑ. At the edge's own wavevector, the next band of its spin lies 0.41 eV lower. Among the states within 0.1 eV of the edge, that vertical distance falls to about 0.30 eV.", "The gap of these bands, 0.38 eV, is well under HSE06's, 2.52, so their edges may be other states than the real ones, or have other shapes.", "The magnetic cell is twice as large as the crystal's primitive cell. That folds the bands, so the next band can be the same one, brought from another wavevector.", "The remaining notes are on the crystal's structure and ground state.", "The ground state's moments on plutonium are the spins alone, without the orbital moments that spin–orbit coupling brings. The real moments on plutonium, and their order, may be quite different, or they may vanish.", "The magnetic order is undecided, since the lowest states are too close to rank with confidence.", "The gap depends on the order: in r²SCAN and on the same k-points, another state, with a net moment of 10.0 μB per formula unit, has a gap that is 0.07 eV narrower."]}, "run_times": {"this_property": ["r²SCAN single point with band energies, 6 runs (22 atoms, 120 k-points, spin-polarised): from 39 s (bands at 1 k-point) to 2.3 min (bands at 320 k-points) on 16 vCPUs, summing to 9.4 min.", "BoltzTraP2, band interpolation and Boltzmann transport (22 atoms, 14 bands, 572 irreducible k-points): 8 s on 4 vCPUs (AMD EPYC).", "Together these used 2.5 vCPU-hours."]}}